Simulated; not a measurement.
{"formula": "In7GeIrO8", "space_group": "F-43m", "property": "point defect", "of": {"defect": "O vacancy", "site": ["O", "16e", 0.6011, 0.6011, 0.6011]}, "method": {"name": "HSE06 supercell at one k-point, with the atoms held where r²SCAN left them after a search in PBEsol, and corrected for its size", "program": "VASP 6.6.1, with our DFT code for the band gap and the permittivities, and pydefect 0.10.1 for the correction", "known_error": "Seven anion vacancies' levels were 0.5 eV from measured ones on average."}, "notes": ["Only the nearest neighbours are listed, so longer bonds may be left out.", "The remaining notes are on the crystal's structure and ground state.", "The gap of an oxide of Zn, Cd, In or tetravalent Sn in r²SCAN is often half the real one."], "caution": "Some of these results are doubtful; see the notes after them.", "structure": {"cell": {"a": 10.162}, "sites": [["In", "4a", 0, 0, 0], ["In", "24g", 0.5007, 0.25, 0.25], ["Ge", "4b", 0.5, 0.5, 0.5], ["Ir", "4c", 0.25, 0.25, 0.25], ["O", "16e", 0.6011, 0.6011, 0.6011], ["O", "16e", 0.8796, 0.8796, 0.8796]], "relaxed_in": "r²SCAN", "starting_structure": "a calculated one from the Materials Project"}, "values": {"host_band_gap_eV": 1.38, "stable_charges": [2, 0], "further_charges_may_be_stable": true, "transition_levels": [{"charges": "+2/0", "above_valence_band_eV": 1.29, "below_conduction_band_eV": 0.09}]}, "ground_state": {"method": "r²SCAN", "program": "our DFT code", "energy_above_hull_meV_per_atom": 0, "magnetic_order": "none"}, "notes_on_the_results": {"notes": ["Charges from +2 to −2 were calculated, in a supercell of 68 atoms whose images lie 10.2 Å apart. There, at one mean-value k-point, away from Γ, VASP relaxed ten defect structures with PBEsol, and then, with r²SCAN, the best at each charge that the defect held. A relaxation stops, often at its first step in the second functional, once it is predicted to gain under 4 meV more in the first or 8 meV in the second, and that gain is counted. One that runs out of steps may have up to 50 meV left. The size correction (after Kumagai and Oba) uses a static permittivity of 16.5. Of two sites it is on the one that is lowest at a charge of 0, by 0.21 eV in PBEsol. Its other charges were started only there, and on another site its levels may differ.", "VASP then ran HSE06 on three of the defect's structures and on the perfect cell, with the atoms held. Those are the states that were stable in r²SCAN or might become so, and the hybrid hasn't tested any other charge. The valence-band top is the perfect cell's highest level, moved by r²SCAN's step from its k-point to the true top, and the gap of 1.4 eV is HSE06's by our DFT code. These values leave out spin–orbit coupling, which narrows the ground state's gap by 0.10 eV.", "As the Fermi level rises through the gap, the defect's charge goes from +2 to 0. (+2/0) lies 1.29 eV above the valence-band top and 0.09 eV below the conduction-band bottom. It takes more than one electron at once, but there the charge +1 lies 0.07 eV higher by a hydrogen-like estimate, so near that a negative U isn't shown. No negative state was found to be stable in the gap.", "Counting from the valence-band top, the study from r²SCAN's energies, in the same gap, has (+2/0) at 1.19 eV.", "At a charge of 0, its nearest Ge (at first 1.78 Å away) moves about 0.25 Å inwards. At a charge of +2, one Ge atom nearby moves 1.4 Å away from the site, and then has 3 O at 1.83 Å."]}, "run_times": {"this_property": ["Our DFT code, HSE06 single point (17 atoms, 4×4×4 k-mesh): 34 s on 16 vCPUs (AMD EPYC).", "Our DFT code, r²SCAN single point with band energies (17 atoms, 4×4×4 k-mesh, bands at 4 k-points): 11 s on 4 vCPUs (AMD EPYC).", "Our DFT code, r²SCAN DFPT Γ-point phonons, permittivity and Born charges with their ground state (17 atoms, 5×5×5 k-mesh, further k-points of its own for the field's response): 2.2 min on 16 vCPUs (AMD EPYC).", "pydefect, finite-size charge corrections, 11 runs: 2 to 3 s each on 4 vCPUs (AMD EPYC), summing to 28 s.", "Its runs, timed or not, include those on the perfect crystal, and the semilocal search for the defect's structures."]}}